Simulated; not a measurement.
{"formula": "ZnWO3F2", "space_group": "Cmcm", "property": "point defect", "of": {"defect": "Cl on O's site", "site": ["O", "8f", 0, 0.157, 0.11]}, "method": {"name": "HSE06 supercell at one k-point, with the atoms held where r²SCAN left them after a search in PBEsol, and corrected for its size", "program": "VASP 6.6.1, with our DFT code for the band gap and the permittivities, and pydefect 0.10.1 for the correction"}, "notes": ["Only the nearest neighbours are listed, so longer bonds may be left out.", "In such a compound of W, HSE06's gap may be too wide as well as too narrow, and the levels' depths err with it.", "The remaining notes are on the crystal's structure and ground state.", "In a wide-gap oxide of Ti, V, Nb, Ta, Mo or W, the gap in r²SCAN is typically 0 to 15% below the measured edge of absorption, by our tests."], "caution": "Some of these results are doubtful; see the notes after them.", "values": {"host_band_gap_eV": 5.04, "stable_charges": [1, 0], "transition_levels": [{"charges": "+1/0", "above_valence_band_eV": 3.71, "below_conduction_band_eV": 1.33}]}, "structure": {"cell": {"a": 3.655, "b": 10.042, "c": 9.627}, "sites": [["Zn", "4a", 0, 0, 0], ["W", "4c", 0, 0.2686, 0.25], ["O", "4c", 0, 0.8136, 0.25], ["O", "8f", 0, 0.157, 0.11], ["F", "8f", 0, 0.4296, 0.1095]], "relaxed_in": "r²SCAN", "starting_structure": "a calculated one from the Open Quantum Materials Database"}, "ground_state": {"method": "r²SCAN", "program": "our DFT code", "energy_above_hull_meV_per_atom": 14, "magnetic_order": "none"}, "notes_on_the_results": {"notes": ["Charges from +1 to −1 were calculated, in a supercell of 70 atoms whose images lie 9.6 Å apart. There, at one mean-value k-point, away from Γ, VASP relaxed 14 defect structures with PBEsol, and then, with r²SCAN, the best at each charge that the defect held. A relaxation stops, often at its first step in the second functional, once it is predicted to gain under 4 meV more in the first or 8 meV in the second, and that gain is counted. One that runs out of steps may have up to 50 meV left. The size correction (after Kumagai and Oba) uses a static permittivity of 9 to 62 by axis. Of two sites it is on the one that is lowest at a charge of +1, by 0.71 eV in PBEsol. Its other charges were started only there, and on another site its levels may differ.", "VASP then ran HSE06 on three of the defect's structures and on the perfect cell, with the atoms held. Those are the states that were stable in r²SCAN or might become so, and the hybrid hasn't tested any other charge. The valence-band top is the perfect cell's highest level, moved by r²SCAN's step from its k-point to the true top, and the gap of 5.0 eV is HSE06's by our DFT code. These values leave out spin–orbit coupling, which narrows the ground state's gap by 0.03 eV.", "As the Fermi level rises through the gap, the defect's charge goes from +1 to 0. (+1/0) lies 3.71 eV above the valence-band top and 1.33 eV below the conduction-band bottom. No negative state was found to be stable in the gap (though the crossing (0/−1) lies only 0.06 eV inside the conduction band).", "Counting from the valence-band top, the study from r²SCAN's energies, in the same gap, has (+1/0) at 3.83 eV; (0/−1) at 4.90 eV.", "At a charge of +1, it has 1 Zn at 2.23 Å and 1 W at 2.34 Å, where O had 1 W at 1.75 Å and 1 Zn at 1.90 Å, and lies 0.5 Å off the site, and one Zn atom has moved 0.8 Å off its site. At a charge of 0, with one unpaired electron and 78% of the atoms' spin on one W, it has 1 Zn at 2.21 Å and 1 W at 2.37 Å, where O had 1 W at 1.75 Å and 1 Zn at 1.90 Å, and lies 0.5 Å off the site, and one Zn atom has moved 0.7 Å off its site.", "At a charge of −1, HSE06 leaves a force of 0.8 eV/Å, net of any in the perfect cell, on an atom of a localised state that misses being stable by 0.06 eV, so that state might gain up to some tenths of an eV by relaxing.", "The remaining notes are on the crystal's structure and ground state.", "The crystal's relaxation began in space group P2_1/m with 14 atoms in the primitive cell, and ended within 0.03 Å of the higher symmetry of space group Cmcm."], "on_the_method": {"known_error": "Twenty donors' levels were 0.13 eV from measured ones on average, but the eight deeper than 0.1 eV were 0.3 off and the worst 1.2."}}, "run_times": {"this_property": ["Our DFT code, r²SCAN single point, 2 runs (14 atoms): 8 s (60 k-points) and 16 s (234 k-points) on 4 vCPUs (AMD EPYC).", "Our DFT code, HSE06 single point with band energies (14 atoms, 30 k-points, bands at 7 k-points): 61 s on 16 vCPUs (AMD EPYC).", "Our DFT code, r²SCAN single point with band energies (14 atoms, 108 k-points, bands at 4 k-points): 12 s on 4 vCPUs (AMD EPYC).", "Our DFT code, r²SCAN DFPT Γ-point phonons, permittivity and Born charges with their ground state (14 atoms, 60 k-points, further k-points of its own for the field's response): 36 s on 16 vCPUs (AMD EPYC).", "pydefect, finite-size charge corrections, 14 runs: 2 to 3 s each on 4 vCPUs (AMD EPYC), summing to 36 s.", "Its runs, timed or not, include those on the perfect crystal, and the semilocal search for the defect's structures."]}}